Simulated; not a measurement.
{"material": "amorphous Zr₀.₈Ho₀.₂O₁.₉ on 4H-SiC", "family": "amorphous insulators on GaN and silicon carbide", "design": {"channel": "4H-SiC", "host": "Zr", "guest": "Ho", "share": 0.2, "nitrogen": 0}, "what": "one periodic stack of amorphous Zr₀.₈Ho₀.₂O₁.₉ and 4H-SiC(0001), with two interfaces", "formula": "Ho6Zr24C120H24O69Si120", "method": "Quenched from the melt with the learned potential PET-MAD, and partly relaxed in r²SCAN (our DFT code) with the channel's inner planes held. The barriers use this stack's line-up, HSE06 edges for the channel, and dielectric-dependent PBE0 edges for the vibrating glass. The channel is two mirrored halves, whose backs are capped with hydrogen and face each other across a gap.", "check_against_measurements": {"summary": "Barriers for holes were compared with 18 photoemission values from three groups, mostly of simple oxides on GaN. A change of insulator within one group's values was 0.63 eV off, against 1.03 eV for predicting no change, but among the metal oxides alone it was hardly better than predicting no change. Barriers for electrons failed the same check (1.6 eV off, no better than no change), and oxynitrides, the interface's own dipole and the other properties are unchecked.", "properties": {"barrier for holes": {"bar": "missed, with an error in a change of 0.63 eV, where 0.5 was allowed and predicting no change gives 1.03", "least_change_taken_as_resolved": "0.65 eV"}}, "failed": {"barrier for electrons": "an error in a change of 1.63 eV, against a bar of 0.50 and 1.60 for predicting no change"}}, "known_limit": "Against 12 measured cases on GaN and SiC, ten of this method's conduction edges were within about 0.8 eV, as often high as low. MgO's was about 3 eV too low, and that of an oxide of Al and Ti 1.5 eV too high. So a change in the barrier for electrons between insulators was no better than predicting none. Where our DFT code holds a lanthanide's 4f shell in the core, it uses pslibrary's PAW files with an added f projector. That projector was set by agreement with VASP, so a repeat in VASP isn't wholly independent.", "caveats": ["The learned potential treated Ho as Y. DFT has Ho with its 4f shell in the core, so the edges leave out any 4f levels.", "By our own rule, a cell is partly crystallised if its cations' strongest Bragg peak is over half a perfect crystal's. Glassy ones have 0.15 to 0.4 of it, and some lie between.", "The hybrid's gaps of these glasses can miss those of real films by about 2 eV either way. Silica's is 9.9 eV against a measured 8.9 (Afanas'ev and Stesmans, 2000), and MgO's barriers on GaN are 2.3 eV for holes and 0.1 for electrons, against a measured 1.2 and 2.8 (Supardan and colleagues, 2019)."], "quench_ps": 13.8, "partly_crystallised": false, "strongest_bragg_peak_of_the_cations": 0.227, "barriers_ev": {"electrons": 0.214, "holes": 2.328}, "r2scan_gap_at_one_k_point_ev": 2.607, "largest_force_left_ev_angstrom": 0.044, "structure_from_learned_potential": {"lattice_angstrom": [[9.228, 5.328, 0.0], [-9.228, 5.328, 0.0], [0.0, 0.0, 43.086]], "sites_fractional": [["Si", 0.9974, 0.5006, 0.6349], ["Si", 0.1681, 0.8387, 0.6341], ["Si", 0.9957, 0.0018, 0.6386], ["Si", 0.1646, 0.3343, 0.6371], ["Si", 0.33, 0.6653, 0.6374], ["Si", 0.3318, 0.171, 0.6349], ["Si", 0.4962, 0.4994, 0.6356], ["Si", 0.6662, 0.8357, 0.6402], ["Si", 0.4972, 0.9983, 0.6363], ["Si", 0.6606, 0.3317, 0.6344], ["Si", 0.8313, 0.6697, 0.6366], ["Si", 0.83, 0.1692, 0.636], ["C", 0.1646, 0.6675, 0.6214], ["C", 0.3348, 0.0044, 0.6211], ["C", 0.1625, 0.1664, 0.6223], ["C", 0.3299, 0.4999, 0.6217], ["C", 0.4994, 0.8327, 0.6231], ["C", 0.4978, 0.3346, 0.6201], ["C", 0.6653, 0.6699, 0.6229], ["C", 0.8299, 0.0009, 0.623], ["C", 0.6626, 0.1658, 0.6212], ["C", 0.8298, 0.501, 0.6218], ["C", 0.9975, 0.8359, 0.622], ["C", 0.9988, 0.3347, 0.6218], ["Si", 0.1665, 0.6664, 0.5776], ["Si", 0.334, 0.001, 0.5774], ["Si", 0.1654, 0.1663, 0.5781], ["Si", 0.3325, 0.4999, 0.5779], ["Si", 0.5005, 0.8331, 0.5785], ["Si", 0.4995, 0.3335, 0.577], ["Si", 0.6665, 0.668, 0.5784], ["Si", 0.8323, 0.9995, 0.5786], ["Si", 0.6656, 0.166, 0.5775], ["Si", 0.8327, 0.5005, 0.5775], ["Si", 0.999, 0.834, 0.5779], ["Si", 0.0002, 0.3335, 0.5777], ["C", 0.1667, 0.5, 0.5631], ["C", 0.3333, 0.8333, 0.5631], ["C", 0.1667, 1.0, 0.5631], ["C", 0.3333, 0.3333, 0.5631], ["C", 0.5, 0.6667, 0.5631], ["C", 0.5, 0.1667, 0.5631], ["C", 0.6667, 0.5, 0.5631], ["C", 0.8333, 0.8333, 0.5631], ["C", 0.6667, 1.0, 0.5631], ["C", 0.8333, 0.3333, 0.5631], ["C", 0.0, 0.6667, 0.5631], ["C", 0.0, 0.1667, 0.5631], ["Si", 0.1667, 0.5, 0.5192], ["Si", 0.3333, 0.8333, 0.5192], ["Si", 0.1667, 1.0, 0.5192], ["Si", 0.3333, 0.3333, 0.5192], ["Si", 0.5, 0.6667, 0.5192], ["Si", 0.5, 0.1667, 0.5192], ["Si", 0.6667, 0.5, 0.5192], ["Si", 0.8333, 0.8333, 0.5192], ["Si", 0.6667, 1.0, 0.5192], ["Si", 0.8333, 0.3333, 0.5192], ["Si", 0.0, 0.6667, 0.5192], ["Si", 0.0, 0.1667, 0.5192], ["C", 0.1667, 0.6667, 0.5045], ["C", 0.3333, 0.0, 0.5045], ["C", 0.1667, 0.1667, 0.5045], ["C", 0.3333, 0.5, 0.5045], ["C", 0.5, 0.8333, 0.5045], ["C", 0.5, 0.3333, 0.5045], ["C", 0.6667, 0.6667, 0.5045], ["C", 0.8333, 0.0, 0.5045], ["C", 0.6667, 0.1667, 0.5045], ["C", 0.8333, 0.5, 0.5045], ["C", 0.0, 0.8333, 0.5045], ["C", 0.0, 0.3333, 0.5045], ["Si", 0.1667, 0.6667, 0.4607], ["Si", 0.3333, 0.0, 0.4607], ["Si", 0.1667, 0.1667, 0.4607], ["Si", 0.3333, 0.5, 0.4607], ["Si", 0.5, 0.8333, 0.4607], ["Si", 0.5, 0.3333, 0.4607], ["Si", 0.6667, 0.6667, 0.4607], ["Si", 0.8333, 0.0, 0.4607], ["Si", 0.6667, 0.1667, 0.4607], ["Si", 0.8333, 0.5, 0.4607], ["Si", 0.0, 0.8333, 0.4607], ["Si", 0.0, 0.3333, 0.4607], ["C", 1.0, 0.5, 0.4462], ["C", 0.1667, 0.8333, 0.4462], ["C", 0.0, 0.0, 0.4462], ["C", 0.1667, 0.3333, 0.4462], ["C", 0.3333, 0.6667, 0.4462], ["C", 0.3333, 0.1667, 0.4462], ["C", 0.5, 0.5, 0.4462], ["C", 0.6667, 0.8333, 0.4462], ["C", 0.5, 1.0, 0.4462], ["C", 0.6667, 0.3333, 0.4462], ["C", 0.8333, 0.6667, 0.4462], ["C", 0.8333, 0.1667, 0.4462], ["Si", 1.0, 0.5, 0.4023], ["Si", 0.1667, 0.8333, 0.4023], ["Si", 0.0, 0.0, 0.4023], ["Si", 0.1667, 0.3333, 0.4023], ["Si", 0.3333, 0.6667, 0.4023], ["Si", 0.3333, 0.1667, 0.4023], ["Si", 0.5, 0.5, 0.4023], ["Si", 0.6667, 0.8333, 0.4023], ["Si", 0.5, 1.0, 0.4023], ["Si", 0.6667, 0.3333, 0.4023], ["Si", 0.8333, 0.6667, 0.4023], ["Si", 0.8333, 0.1667, 0.4023], ["C", 0.1667, 0.6667, 0.3876], ["C", 0.3333, 0.0, 0.3876], ["C", 0.1667, 0.1667, 0.3876], ["C", 0.3333, 0.5, 0.3876], ["C", 0.5, 0.8333, 0.3876], ["C", 0.5, 0.3333, 0.3876], ["C", 0.6667, 0.6667, 0.3876], ["C", 0.8333, 0.0, 0.3876], ["C", 0.6667, 0.1667, 0.3876], ["C", 0.8333, 0.5, 0.3876], ["C", 0.0, 0.8333, 0.3876], ["C", 0.0, 0.3333, 0.3876], ["H", 0.1667, 0.6667, 0.3628], ["H", 0.3333, 0.0, 0.3628], ["H", 0.1667, 0.1667, 0.3628], ["H", 0.3333, 0.5, 0.3628], ["H", 0.5, 0.8333, 0.3628], ["H", 0.5, 0.3333, 0.3628], ["H", 0.6667, 0.6667, 0.3628], ["H", 0.8333, 0.0, 0.3628], ["H", 0.6667, 0.1667, 0.3628], ["H", 0.8333, 0.5, 0.3628], ["H", 0.0, 0.8333, 0.3628], ["H", 0.0, 0.3333, 0.3628], ["Si", 0.0014, 0.5064, 0.0006], ["Si", 0.1689, 0.8376, 0.0001], ["Si", 0.0056, 0.0055, 0.9999], ["Si", 0.1673, 0.335, 0.9997], ["Si", 0.3364, 0.6736, 0.9996], ["Si", 0.3366, 0.1736, 0.9996], ["Si", 0.5033, 0.5034, 0.9999], ["Si", 0.6688, 0.8364, 0.9985], ["Si", 0.5014, 0.0025, 0.9989], ["Si", 0.672, 0.3351, 0.9991], ["Si", 0.8344, 0.6703, 0.9998], ["Si", 0.835, 0.169, 0.9988], ["C", 0.1698, 0.6716, 0.0148], ["C", 0.3354, 0.0049, 0.0137], ["C", 0.1706, 0.1717, 0.0149], ["C", 0.3351, 0.5041, 0.0135], ["C", 0.5022, 0.8372, 0.0141], ["C", 0.5049, 0.3368, 0.0139], ["C", 0.6683, 0.6698, 0.0143], ["C", 0.8363, 0.0032, 0.0134], ["C", 0.6682, 0.1681, 0.0137], ["C", 0.8337, 0.5027, 0.0144], ["C", 0.0019, 0.8363, 0.0144], ["C", 0.0009, 0.3366, 0.014], ["Si", 0.1675, 0.6676, 0.0585], ["Si", 0.3337, 0.0009, 0.058], ["Si", 0.1674, 0.1676, 0.0585], ["Si", 0.3336, 0.5009, 0.058], ["Si", 0.5003, 0.834, 0.0581], ["Si", 0.5011, 0.3339, 0.0581], ["Si", 0.6669, 0.6673, 0.0582], ["Si", 0.8337, 0.0005, 0.0578], ["Si", 0.6669, 0.1667, 0.058], ["Si", 0.833, 0.5002, 0.0584], ["Si", 0.0002, 0.8337, 0.0583], ["Si", 1.0, 0.3335, 0.0581], ["C", 0.1667, 0.5, 0.0729], ["C", 0.3333, 0.8333, 0.0729], ["C", 0.1667, 1.0, 0.0729], ["C", 0.3333, 0.3333, 0.0729], ["C", 0.5, 0.6667, 0.0729], ["C", 0.5, 0.1667, 0.0729], ["C", 0.6667, 0.5, 0.0729], ["C", 0.8333, 0.8333, 0.0729], ["C", 0.6667, 1.0, 0.0729], ["C", 0.8333, 0.3333, 0.0729], ["C", 0.0, 0.6667, 0.0729], ["C", 0.0, 0.1667, 0.0729], ["Si", 0.1667, 0.5, 0.1169], ["Si", 0.3333, 0.8333, 0.1169], ["Si", 0.1667, 1.0, 0.1169], ["Si", 0.3333, 0.3333, 0.1169], ["Si", 0.5, 0.6667, 0.1169], ["Si", 0.5, 0.1667, 0.1169], ["Si", 0.6667, 0.5, 0.1169], ["Si", 0.8333, 0.8333, 0.1169], ["Si", 0.6667, 1.0, 0.1169], ["Si", 0.8333, 0.3333, 0.1169], ["Si", 0.0, 0.6667, 0.1169], ["Si", 0.0, 0.1667, 0.1169], ["C", 0.1667, 0.6667, 0.1315], ["C", 0.3333, 0.0, 0.1315], ["C", 0.1667, 0.1667, 0.1315], ["C", 0.3333, 0.5, 0.1315], ["C", 0.5, 0.8333, 0.1315], ["C", 0.5, 0.3333, 0.1315], ["C", 0.6667, 0.6667, 0.1315], ["C", 0.8333, 0.0, 0.1315], ["C", 0.6667, 0.1667, 0.1315], ["C", 0.8333, 0.5, 0.1315], ["C", 0.0, 0.8333, 0.1315], ["C", 0.0, 0.3333, 0.1315], ["Si", 0.1667, 0.6667, 0.1753], ["Si", 0.3333, 0.0, 0.1753], ["Si", 0.1667, 0.1667, 0.1753], ["Si", 0.3333, 0.5, 0.1753], ["Si", 0.5, 0.8333, 0.1753], ["Si", 0.5, 0.3333, 0.1753], ["Si", 0.6667, 0.6667, 0.1753], ["Si", 0.8333, 0.0, 0.1753], ["Si", 0.6667, 0.1667, 0.1753], ["Si", 0.8333, 0.5, 0.1753], ["Si", 0.0, 0.8333, 0.1753], ["Si", 0.0, 0.3333, 0.1753], ["C", 1.0, 0.5, 0.1898], ["C", 0.1667, 0.8333, 0.1898], ["C", 0.0, 0.0, 0.1898], ["C", 0.1667, 0.3333, 0.1898], ["C", 0.3333, 0.6667, 0.1898], ["C", 0.3333, 0.1667, 0.1898], ["C", 0.5, 0.5, 0.1898], ["C", 0.6667, 0.8333, 0.1898], ["C", 0.5, 1.0, 0.1898], ["C", 0.6667, 0.3333, 0.1898], ["C", 0.8333, 0.6667, 0.1898], ["C", 0.8333, 0.1667, 0.1898], ["Si", 1.0, 0.5, 0.2338], ["Si", 0.1667, 0.8333, 0.2338], ["Si", 0.0, 0.0, 0.2338], ["Si", 0.1667, 0.3333, 0.2338], ["Si", 0.3333, 0.6667, 0.2338], ["Si", 0.3333, 0.1667, 0.2338], ["Si", 0.5, 0.5, 0.2338], ["Si", 0.6667, 0.8333, 0.2338], ["Si", 0.5, 1.0, 0.2338], ["Si", 0.6667, 0.3333, 0.2338], ["Si", 0.8333, 0.6667, 0.2338], ["Si", 0.8333, 0.1667, 0.2338], ["C", 0.1667, 0.6667, 0.2484], ["C", 0.3333, 0.0, 0.2484], ["C", 0.1667, 0.1667, 0.2484], ["C", 0.3333, 0.5, 0.2484], ["C", 0.5, 0.8333, 0.2484], ["C", 0.5, 0.3333, 0.2484], ["C", 0.6667, 0.6667, 0.2484], ["C", 0.8333, 0.0, 0.2484], ["C", 0.6667, 0.1667, 0.2484], ["C", 0.8333, 0.5, 0.2484], ["C", 0.0, 0.8333, 0.2484], ["C", 0.0, 0.3333, 0.2484], ["H", 0.1667, 0.6667, 0.2732], ["H", 0.3333, 0.0, 0.2732], ["H", 0.1667, 0.1667, 0.2732], ["H", 0.3333, 0.5, 0.2732], ["H", 0.5, 0.8333, 0.2732], ["H", 0.5, 0.3333, 0.2732], ["H", 0.6667, 0.6667, 0.2732], ["H", 0.8333, 0.0, 0.2732], ["H", 0.6667, 0.1667, 0.2732], ["H", 0.8333, 0.5, 0.2732], ["H", 0.0, 0.8333, 0.2732], ["H", 0.0, 0.3333, 0.2732], ["O", 0.8546, 0.9855, 0.753], ["Zr", 0.1691, 0.1082, 0.927], ["O", 0.7473, 0.9753, 0.8374], ["O", 0.595, 0.232, 0.9007], ["O", 0.6609, 0.8282, 0.9614], ["O", 0.7764, 0.1971, 0.7969], ["O", 0.4361, 0.4546, 0.7301], ["O", 0.7212, 0.8018, 0.8864], ["O", 0.3308, 0.6785, 0.9604], ["O", 0.1914, 0.7342, 0.7292], ["O", 0.8414, 0.6736, 0.9617], ["O", 0.9758, 0.3937, 0.9076], ["Zr", 0.1552, 0.4923, 0.9361], ["O", 0.308, 0.2306, 0.8407], ["O", 0.5019, 0.5944, 0.8562], ["O", 0.1634, 0.3351, 0.9614], ["O", 0.157, 0.2732, 0.7513], ["O", 0.8754, 0.2436, 0.7348], ["Zr", 0.8483, 0.9117, 0.7973], ["Zr", 0.8447, 0.8814, 0.7129], ["O", 0.1536, 0.6835, 0.9107], ["Zr", 0.992, 0.7368, 0.9294], ["O", 0.1796, 0.7702, 0.7886], ["Zr", 0.0341, 0.6925, 0.6996], ["Zr", 0.5175, 0.5751, 0.7723], ["O", 0.8795, 0.5329, 0.7304], ["Zr", 0.2643, 0.2941, 0.7106], ["O", 0.8569, 0.3716, 0.8529], ["O", 0.3559, 0.2702, 0.9007], ["Ho", 0.7294, 0.6224, 0.8616], ["Zr", 0.9406, 0.5983, 0.7784], ["O", 0.4074, 0.678, 0.7615], ["Zr", 0.8251, 0.3319, 0.7028], ["O", 0.1659, 0.3303, 0.6751], ["O", 0.2383, 0.0425, 0.7909], ["O", 0.2722, 0.9417, 0.8541], ["O", 0.3151, 0.4645, 0.8022], ["O", 0.8242, 0.1881, 0.6733], ["O", 0.652, 0.3239, 0.6733], ["O", 0.6247, 0.2852, 0.7294], ["O", 0.9891, 0.655, 0.8329], ["O", 0.2899, 0.1249, 0.7289], ["O", 0.4225, 0.9842, 0.7379], ["Zr", 0.4607, 0.1328, 0.7032], ["O", 0.4918, 0.9957, 0.9607], ["O", 0.1708, 0.8371, 0.9614], ["Zr", 0.7346, 0.1713, 0.8432], ["O", 0.9584, 0.8074, 0.7849], ["Ho", 0.6453, 0.5087, 0.7073], ["Zr", 0.8998, 0.998, 0.8781], ["O", 0.0804, 0.1798, 0.893], ["O", 0.753, 0.4705, 0.7937], ["O", 0.4911, 0.9956, 0.6752], ["O", 0.343, 0.1922, 0.9612], ["O", 0.0243, 0.1467, 0.8048], ["O", 0.3149, 0.5208, 0.9088], ["O", 0.8917, 0.6158, 0.8923], ["O", 0.9816, 0.9978, 0.6766], ["Zr", 0.4009, 0.1406, 0.8696], ["O", 0.8361, 0.6718, 0.6759], ["O", 0.6747, 0.8392, 0.6793], ["O", 0.7783, 0.1088, 0.8887], ["O", 0.0199, 0.8493, 0.725], ["O", 0.0048, 0.9127, 0.9071], ["O", 0.5501, 0.1681, 0.8343], ["Zr", 0.1168, 0.8715, 0.8244], ["O", 0.4686, 0.3567, 0.7824], ["O", 0.6774, 0.3303, 0.9599], ["O", 0.6921, 0.6926, 0.7372], ["Ho", 0.4158, 0.786, 0.7148], ["O", 0.6149, 0.5227, 0.9049], ["Zr", 0.024, 0.5493, 0.8698], ["Zr", 0.7782, 0.2421, 0.923], ["O", 0.5066, 0.499, 0.9616], ["O", 0.3256, 0.6643, 0.6748], ["Ho", 0.5465, 0.6766, 0.926], ["Zr", 0.9724, 0.2624, 0.7738], ["Zr", 0.2101, 0.9234, 0.7514], ["O", 0.0472, 0.478, 0.7829], ["O", 0.9503, 0.9027, 0.8416], ["Zr", 0.5466, 0.798, 0.8557], ["O", 0.3398, 0.1845, 0.6733], ["O", 0.8298, 0.1743, 0.9606], ["O", 0.1759, 0.8462, 0.6717], ["O", 0.0065, 0.5205, 0.9629], ["Ho", 0.2846, 0.4037, 0.8664], ["Zr", 0.3479, 0.8675, 0.9284], ["Zr", 0.528, 0.3523, 0.9316], ["O", 0.1864, 0.5406, 0.8467], ["Ho", 0.5999, 0.2522, 0.7824], ["O", 0.0299, 0.0187, 0.9627], ["Zr", 0.2643, 0.6308, 0.8015], ["Zr", 0.2575, 0.2456, 0.7949], ["O", 0.4246, 0.8009, 0.8225], ["O", 0.984, 0.5005, 0.674], ["O", 0.2967, 0.0117, 0.9111], ["O", 0.4737, 0.8321, 0.8973], ["O", 0.4937, 0.4861, 0.6727], ["O", 0.6661, 0.7194, 0.8044]]}, "structure_after_r2scan": {"lattice_angstrom": [[9.228, 5.328, 0.0], [-9.228, 5.328, 0.0], [0.0, 0.0, 43.086]], "sites_fractional": [["Si", 0.9976, 0.4973, 0.6348], ["Si", 0.1684, 0.8365, 0.6345], ["Si", 0.997, 0.9998, 0.6388], ["Si", 0.1666, 0.3328, 0.6373], ["Si", 0.3307, 0.6639, 0.6375], ["Si", 0.3334, 0.1696, 0.6353], ["Si", 0.499, 0.5002, 0.6354], ["Si", 0.6672, 0.8336, 0.6397], ["Si", 0.4984, 0.9963, 0.6362], ["Si", 0.6619, 0.3297, 0.6345], ["Si", 0.8317, 0.6674, 0.6365], ["Si", 0.8311, 0.1667, 0.6356], ["C", 0.1649, 0.6658, 0.6216], ["C", 0.3351, 0.0026, 0.6214], ["C", 0.164, 0.1649, 0.6226], ["C", 0.3312, 0.499, 0.6218], ["C", 0.4999, 0.8309, 0.6231], ["C", 0.4988, 0.3334, 0.6204], ["C", 0.6672, 0.6692, 0.6224], ["C", 0.8316, 0.9993, 0.623], ["C", 0.6636, 0.1639, 0.6211], ["C", 0.8306, 0.4992, 0.6218], ["C", 0.9985, 0.8342, 0.6223], ["C", 0.0002, 0.3327, 0.6217], ["Si", 0.1664, 0.6661, 0.5777], ["Si", 0.334, 0.0008, 0.5775], ["Si", 0.1657, 0.166, 0.5782], ["Si", 0.3326, 0.4997, 0.578], ["Si", 0.5006, 0.8327, 0.5785], ["Si", 0.4996, 0.3331, 0.5772], ["Si", 0.6671, 0.6679, 0.5782], ["Si", 0.8327, 0.9992, 0.5785], ["Si", 0.6656, 0.1656, 0.5775], ["Si", 0.8326, 0.5001, 0.5776], ["Si", 0.9992, 0.8337, 0.578], ["Si", 0.0006, 0.3332, 0.5777], ["C", 0.1667, 0.5, 0.5631], ["C", 0.3333, 0.8333, 0.5631], ["C", 0.1667, 1.0, 0.5631], ["C", 0.3333, 0.3333, 0.5631], ["C", 0.5, 0.6667, 0.5631], ["C", 0.5, 0.1667, 0.5631], ["C", 0.6667, 0.5, 0.5631], ["C", 0.8333, 0.8333, 0.5631], ["C", 0.6667, 1.0, 0.5631], ["C", 0.8333, 0.3333, 0.5631], ["C", 0.0, 0.6667, 0.5631], ["C", 0.0, 0.1667, 0.5631], ["Si", 0.1667, 0.5, 0.5192], ["Si", 0.3333, 0.8333, 0.5192], ["Si", 0.1667, 1.0, 0.5192], ["Si", 0.3333, 0.3333, 0.5192], ["Si", 0.5, 0.6667, 0.5192], ["Si", 0.5, 0.1667, 0.5192], ["Si", 0.6667, 0.5, 0.5192], ["Si", 0.8333, 0.8333, 0.5192], ["Si", 0.6667, 1.0, 0.5192], ["Si", 0.8333, 0.3333, 0.5192], ["Si", 0.0, 0.6667, 0.5192], ["Si", 0.0, 0.1667, 0.5192], ["C", 0.1667, 0.6667, 0.5045], ["C", 0.3333, 0.0, 0.5045], ["C", 0.1667, 0.1667, 0.5045], ["C", 0.3333, 0.5, 0.5045], ["C", 0.5, 0.8333, 0.5045], ["C", 0.5, 0.3333, 0.5045], ["C", 0.6667, 0.6667, 0.5045], ["C", 0.8333, 0.0, 0.5045], ["C", 0.6667, 0.1667, 0.5045], ["C", 0.8333, 0.5, 0.5045], ["C", 0.0, 0.8333, 0.5045], ["C", 0.0, 0.3333, 0.5045], ["Si", 0.1667, 0.6667, 0.4607], ["Si", 0.3333, 0.0, 0.4607], ["Si", 0.1667, 0.1667, 0.4607], ["Si", 0.3333, 0.5, 0.4607], ["Si", 0.5, 0.8333, 0.4607], ["Si", 0.5, 0.3333, 0.4607], ["Si", 0.6667, 0.6667, 0.4607], ["Si", 0.8333, 0.0, 0.4607], ["Si", 0.6667, 0.1667, 0.4607], ["Si", 0.8333, 0.5, 0.4607], ["Si", 0.0, 0.8333, 0.4607], ["Si", 0.0, 0.3333, 0.4607], ["C", 1.0, 0.5, 0.4462], ["C", 0.1667, 0.8333, 0.4462], ["C", 0.0, 0.0, 0.4462], ["C", 0.1667, 0.3333, 0.4462], ["C", 0.3333, 0.6667, 0.4462], ["C", 0.3333, 0.1667, 0.4462], ["C", 0.5, 0.5, 0.4462], ["C", 0.6667, 0.8333, 0.4462], ["C", 0.5, 1.0, 0.4462], ["C", 0.6667, 0.3333, 0.4462], ["C", 0.8333, 0.6667, 0.4462], ["C", 0.8333, 0.1667, 0.4462], ["Si", 1.0, 0.5, 0.4023], ["Si", 0.1667, 0.8333, 0.4023], ["Si", 0.0, 0.0, 0.4023], ["Si", 0.1667, 0.3333, 0.4023], ["Si", 0.3333, 0.6667, 0.4023], ["Si", 0.3333, 0.1667, 0.4023], ["Si", 0.5, 0.5, 0.4023], ["Si", 0.6667, 0.8333, 0.4023], ["Si", 0.5, 1.0, 0.4023], ["Si", 0.6667, 0.3333, 0.4023], ["Si", 0.8333, 0.6667, 0.4023], ["Si", 0.8333, 0.1667, 0.4023], ["C", 0.1667, 0.6667, 0.3876], ["C", 0.3333, 0.0, 0.3876], ["C", 0.1667, 0.1667, 0.3876], ["C", 0.3333, 0.5, 0.3876], ["C", 0.5, 0.8333, 0.3876], ["C", 0.5, 0.3333, 0.3876], ["C", 0.6667, 0.6667, 0.3876], ["C", 0.8333, 0.0, 0.3876], ["C", 0.6667, 0.1667, 0.3876], ["C", 0.8333, 0.5, 0.3876], ["C", 0.0, 0.8333, 0.3876], ["C", 0.0, 0.3333, 0.3876], ["H", 0.1667, 0.6667, 0.3628], ["H", 0.3333, 0.0, 0.3628], ["H", 0.1667, 0.1667, 0.3628], ["H", 0.3333, 0.5, 0.3628], ["H", 0.5, 0.8333, 0.3628], ["H", 0.5, 0.3333, 0.3628], ["H", 0.6667, 0.6667, 0.3628], ["H", 0.8333, 0.0, 0.3628], ["H", 0.6667, 0.1667, 0.3628], ["H", 0.8333, 0.5, 0.3628], ["H", 0.0, 0.8333, 0.3628], ["H", 0.0, 0.3333, 0.3628], ["Si", 0.0002, 0.5038, 0.0003], ["Si", 0.1673, 0.8344, 0.9997], ["Si", 0.004, 0.0029, 0.9996], ["Si", 0.1661, 0.3323, 0.0008], ["Si", 0.3352, 0.6688, 1.0], ["Si", 0.3345, 0.1691, 0.9998], ["Si", 0.502, 0.4987, 0.0001], ["Si", 0.6669, 0.832, 0.9985], ["Si", 0.5003, 0.9984, 0.9989], ["Si", 0.6704, 0.3312, 0.9993], ["Si", 0.8326, 0.6666, 0.0002], ["Si", 0.8336, 0.1655, 0.9994], ["C", 0.1687, 0.6687, 0.0145], ["C", 0.3341, 0.0011, 0.0135], ["C", 0.169, 0.1683, 0.0151], ["C", 0.3349, 0.501, 0.0139], ["C", 0.5011, 0.8337, 0.0141], ["C", 0.5032, 0.3327, 0.0141], ["C", 0.6669, 0.6663, 0.0144], ["C", 0.8348, 0.9997, 0.0134], ["C", 0.6667, 0.1644, 0.0139], ["C", 0.8328, 0.4996, 0.0144], ["C", 0.0009, 0.8338, 0.0141], ["C", 0.9993, 0.3345, 0.0141], ["Si", 0.1671, 0.6672, 0.0584], ["Si", 0.3333, 0.0001, 0.058], ["Si", 0.1671, 0.1668, 0.0585], ["Si", 0.3338, 0.5005, 0.0582], ["Si", 0.5001, 0.8333, 0.058], ["Si", 0.5008, 0.3331, 0.0582], ["Si", 0.6666, 0.6666, 0.0582], ["Si", 0.8334, 0.9997, 0.0577], ["Si", 0.6664, 0.166, 0.058], ["Si", 0.8328, 0.4995, 0.0583], ["Si", 0.0001, 0.8334, 0.0581], ["Si", 0.9994, 0.3334, 0.0582], ["C", 0.1667, 0.5, 0.0729], ["C", 0.3333, 0.8333, 0.0729], ["C", 0.1667, 1.0, 0.0729], ["C", 0.3333, 0.3333, 0.0729], ["C", 0.5, 0.6667, 0.0729], ["C", 0.5, 0.1667, 0.0729], ["C", 0.6667, 0.5, 0.0729], ["C", 0.8333, 0.8333, 0.0729], ["C", 0.6667, 1.0, 0.0729], ["C", 0.8333, 0.3333, 0.0729], ["C", 0.0, 0.6667, 0.0729], ["C", 0.0, 0.1667, 0.0729], ["Si", 0.1667, 0.5, 0.1169], ["Si", 0.3333, 0.8333, 0.1169], ["Si", 0.1667, 1.0, 0.1169], ["Si", 0.3333, 0.3333, 0.1169], ["Si", 0.5, 0.6667, 0.1169], ["Si", 0.5, 0.1667, 0.1169], ["Si", 0.6667, 0.5, 0.1169], ["Si", 0.8333, 0.8333, 0.1169], ["Si", 0.6667, 1.0, 0.1169], ["Si", 0.8333, 0.3333, 0.1169], ["Si", 0.0, 0.6667, 0.1169], ["Si", 0.0, 0.1667, 0.1169], ["C", 0.1667, 0.6667, 0.1315], ["C", 0.3333, 0.0, 0.1315], ["C", 0.1667, 0.1667, 0.1315], ["C", 0.3333, 0.5, 0.1315], ["C", 0.5, 0.8333, 0.1315], ["C", 0.5, 0.3333, 0.1315], ["C", 0.6667, 0.6667, 0.1315], ["C", 0.8333, 0.0, 0.1315], ["C", 0.6667, 0.1667, 0.1315], ["C", 0.8333, 0.5, 0.1315], ["C", 0.0, 0.8333, 0.1315], ["C", 0.0, 0.3333, 0.1315], ["Si", 0.1667, 0.6667, 0.1753], ["Si", 0.3333, 0.0, 0.1753], ["Si", 0.1667, 0.1667, 0.1753], ["Si", 0.3333, 0.5, 0.1753], ["Si", 0.5, 0.8333, 0.1753], ["Si", 0.5, 0.3333, 0.1753], ["Si", 0.6667, 0.6667, 0.1753], ["Si", 0.8333, 0.0, 0.1753], ["Si", 0.6667, 0.1667, 0.1753], ["Si", 0.8333, 0.5, 0.1753], ["Si", 0.0, 0.8333, 0.1753], ["Si", 0.0, 0.3333, 0.1753], ["C", 1.0, 0.5, 0.1898], ["C", 0.1667, 0.8333, 0.1898], ["C", 0.0, 0.0, 0.1898], ["C", 0.1667, 0.3333, 0.1898], ["C", 0.3333, 0.6667, 0.1898], ["C", 0.3333, 0.1667, 0.1898], ["C", 0.5, 0.5, 0.1898], ["C", 0.6667, 0.8333, 0.1898], ["C", 0.5, 1.0, 0.1898], ["C", 0.6667, 0.3333, 0.1898], ["C", 0.8333, 0.6667, 0.1898], ["C", 0.8333, 0.1667, 0.1898], ["Si", 1.0, 0.5, 0.2338], ["Si", 0.1667, 0.8333, 0.2338], ["Si", 0.0, 0.0, 0.2338], ["Si", 0.1667, 0.3333, 0.2338], ["Si", 0.3333, 0.6667, 0.2338], ["Si", 0.3333, 0.1667, 0.2338], ["Si", 0.5, 0.5, 0.2338], ["Si", 0.6667, 0.8333, 0.2338], ["Si", 0.5, 1.0, 0.2338], ["Si", 0.6667, 0.3333, 0.2338], ["Si", 0.8333, 0.6667, 0.2338], ["Si", 0.8333, 0.1667, 0.2338], ["C", 0.1667, 0.6667, 0.2484], ["C", 0.3333, 0.0, 0.2484], ["C", 0.1667, 0.1667, 0.2484], ["C", 0.3333, 0.5, 0.2484], ["C", 0.5, 0.8333, 0.2484], ["C", 0.5, 0.3333, 0.2484], ["C", 0.6667, 0.6667, 0.2484], ["C", 0.8333, 0.0, 0.2484], ["C", 0.6667, 0.1667, 0.2484], ["C", 0.8333, 0.5, 0.2484], ["C", 0.0, 0.8333, 0.2484], ["C", 0.0, 0.3333, 0.2484], ["H", 0.1667, 0.6667, 0.2732], ["H", 0.3333, 0.0, 0.2732], ["H", 0.1667, 0.1667, 0.2732], ["H", 0.3333, 0.5, 0.2732], ["H", 0.5, 0.8333, 0.2732], ["H", 0.5, 0.3333, 0.2732], ["H", 0.6667, 0.6667, 0.2732], ["H", 0.8333, 0.0, 0.2732], ["H", 0.6667, 0.1667, 0.2732], ["H", 0.8333, 0.5, 0.2732], ["H", 0.0, 0.8333, 0.2732], ["H", 0.0, 0.3333, 0.2732], ["O", 0.8508, 0.965, 0.7531], ["Zr", 0.1666, 0.0765, 0.9269], ["O", 0.7427, 0.9454, 0.8377], ["O", 0.596, 0.2201, 0.9009], ["O", 0.6569, 0.8194, 0.9613], ["O", 0.7635, 0.159, 0.7954], ["O", 0.4298, 0.4205, 0.7292], ["O", 0.7169, 0.781, 0.8879], ["O", 0.3292, 0.6695, 0.9606], ["O", 0.1889, 0.7186, 0.7292], ["O", 0.8373, 0.6653, 0.9621], ["O", 0.9729, 0.3727, 0.9081], ["Zr", 0.1556, 0.4809, 0.9357], ["O", 0.3082, 0.214, 0.8407], ["O", 0.504, 0.5714, 0.8564], ["O", 0.1619, 0.3348, 0.9629], ["O", 0.15, 0.2496, 0.7518], ["O", 0.8701, 0.2272, 0.7346], ["Zr", 0.8427, 0.8835, 0.7967], ["Zr", 0.8402, 0.8649, 0.7116], ["O", 0.156, 0.6659, 0.9102], ["Zr", 0.9845, 0.6983, 0.9308], ["O", 0.174, 0.7427, 0.7893], ["Zr", 0.0334, 0.6822, 0.6989], ["Zr", 0.5115, 0.5471, 0.771], ["O", 0.88, 0.5195, 0.7299], ["Zr", 0.2497, 0.2677, 0.7104], ["O", 0.8802, 0.337, 0.8497], ["O", 0.3545, 0.2511, 0.9004], ["Ho", 0.7355, 0.6096, 0.8638], ["Zr", 0.9384, 0.5706, 0.7778], ["O", 0.3989, 0.6499, 0.7604], ["Zr", 0.8239, 0.3202, 0.7027], ["O", 0.168, 0.3264, 0.6754], ["O", 0.2345, 0.0181, 0.7919], ["O", 0.2701, 0.925, 0.8534], ["O", 0.3143, 0.4411, 0.802], ["O", 0.8252, 0.1806, 0.6731], ["O", 0.6549, 0.3203, 0.6734], ["O", 0.6221, 0.2667, 0.7294], ["O", 0.9803, 0.6275, 0.834], ["O", 0.2791, 0.0994, 0.7291], ["O", 0.4206, 0.9682, 0.7387], ["Zr", 0.4554, 0.117, 0.704], ["O", 0.4915, 0.9876, 0.9606], ["O", 0.1683, 0.8329, 0.9606], ["Zr", 0.7338, 0.1424, 0.842], ["O", 0.9567, 0.7826, 0.7848], ["Ho", 0.6405, 0.4929, 0.7059], ["Zr", 0.8979, 0.9727, 0.8786], ["O", 0.0781, 0.1497, 0.8935], ["O", 0.7516, 0.4376, 0.7925], ["O", 0.4925, 0.9915, 0.6751], ["O", 0.3389, 0.1808, 0.9612], ["O", 0.0191, 0.1174, 0.8049], ["O", 0.3152, 0.5019, 0.9093], ["O", 0.8837, 0.5771, 0.8932], ["O", 0.9853, 0.994, 0.6771], ["Zr", 0.4019, 0.124, 0.8692], ["O", 0.8357, 0.6674, 0.6761], ["O", 0.677, 0.8353, 0.6787], ["O", 0.7763, 0.0854, 0.8889], ["O", 0.0148, 0.833, 0.7253], ["O", 0.0016, 0.8796, 0.9079], ["O", 0.5539, 0.1524, 0.8348], ["Zr", 0.1106, 0.8434, 0.8248], ["O", 0.4652, 0.3303, 0.7822], ["O", 0.6742, 0.3223, 0.9604], ["O", 0.6833, 0.6734, 0.7359], ["Ho", 0.4121, 0.7704, 0.7161], ["O", 0.6147, 0.5094, 0.9059], ["Zr", 0.0223, 0.5218, 0.869], ["Zr", 0.773, 0.2196, 0.9225], ["O", 0.5045, 0.4888, 0.9619], ["O", 0.3244, 0.6621, 0.6749], ["Ho", 0.5475, 0.6627, 0.9267], ["Zr", 0.9632, 0.2315, 0.7733], ["Zr", 0.2035, 0.9026, 0.7519], ["O", 0.0436, 0.4499, 0.7831], ["O", 0.9386, 0.8663, 0.8424], ["Zr", 0.5413, 0.772, 0.8559], ["O", 0.342, 0.1805, 0.6741], ["O", 0.8296, 0.1682, 0.9612], ["O", 0.175, 0.8415, 0.6722], ["O", 0.0062, 0.5212, 0.9621], ["Ho", 0.289, 0.387, 0.8667], ["Zr", 0.3504, 0.8512, 0.9287], ["Zr", 0.5236, 0.3374, 0.9321], ["O", 0.1939, 0.5252, 0.8473], ["Ho", 0.5935, 0.2226, 0.7818], ["O", 0.0275, 0.0169, 0.9622], ["Zr", 0.263, 0.6065, 0.8009], ["Zr", 0.2541, 0.2216, 0.7952], ["O", 0.4261, 0.7768, 0.8216], ["O", 0.9828, 0.4921, 0.6738], ["O", 0.3049, 0.9961, 0.9103], ["O", 0.4722, 0.8118, 0.8975], ["O", 0.5032, 0.4951, 0.6723], ["O", 0.66, 0.6917, 0.8025]]}, "definitions": "The barrier for holes is the channel's valence edge less the insulator's, and that for electrons is the insulator's conduction edge less the channel's. By our own rule, the glass's valence edge passes over one filled level for every 20 anions, which in oxides usually puts it 0.2 to 0.7 eV under the highest, and with nitrogen can put it further. Its conduction edge passes over up to as many empty levels that are spread over fewer than ten atoms.", "run_times": ["r²SCAN and HSE06 on the channel's crystal in our DFT code (8 atoms): 8 s on 16 vCPUs (Intel Xeon).", "melt, quench and vibrations of the glass with PET-MAD, 6 runs (87 atoms): 1,401 to 1,498 s each on 4 vCPUs (AMD EPYC).", "r²SCAN relaxation of the glass in our DFT code, 6 runs (87 atoms): 111 to 267 s each on 16 vCPUs (AMD EPYC, Intel Xeon).", "levels of the glass in our DFT code, once with HSE06 and twice with dielectric-dependent PBE0, 6 runs (87 atoms): 180 to 390 s each on 16 vCPUs (AMD EPYC, Intel Xeon).", "melt and quench of the insulator on the channel with PET-MAD, 10 runs (267 atoms): 757 to 2,320 s each on 16 vCPUs (AMD EPYC, Intel Xeon).", "r²SCAN relaxation of the stack in our DFT code, 10 runs (363 atoms): 226 to 630 s each on 16 vCPUs (AMD EPYC, Intel Xeon)."]}